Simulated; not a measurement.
{"formula": "Ni2FeSnO6", "space_group": "R3", "property": "Mössbauer parameters", "of": {"nucleus": "119Sn"}, "method": {"name": "r²SCAN", "program": "dft", "known_error": "In our tests its isomer shifts missed 27 measured ones by 0.12 mm/s on average, and its splittings were typically a quarter off, and too large for tin(II)."}, "notes": ["The parameters are for atoms at rest. Velocities are for the γ ray of 23.87 keV. They are calculated without the U, on the structure and in the magnetic order that r²SCAN+U gave. The splitting has the sign of eQVzz, for the excited level's tabulated quadrupole moment Q of −132 mb (Stone, IAEA, INDC(NDS)-0833, 2021).", "The hyperfine field rests on the calculated magnetic order, leaves out its orbital and dipolar parts, and isn't given as a value. At Sb in Pd₂MnSb it was 15% too large (Phys. Rev. C 13, OSTI 7362589).", "The isomer shift is against CaSnO₃ or SnO₂, from the density at the nucleus by a straight line that is fitted to the measured shifts of 27 sites. How well it ranks similar crystals hasn't been tested.", "Spin–orbit coupling is left out, which can move the gradients at and beside Sn. In our tests it moved some heavy elements' by next to nothing, and Bi's in Bi₂Se₃ by over half.", "The gradients are those of the magnetic state, whose order, uneven filling of the orbitals or slight distortion can give a site a gradient or an asymmetry that the structure's symmetry forbids.", "The remaining notes are on the crystal's structure and ground state.", "r²SCAN+U can choose the wrong magnetic order, or give one to a crystal that really has none."], "caution": "The crystal's structure or ground state is in some doubt; see the notes after the results.", "values": {"sites": {"Sn": {"isomer_shift_mm_per_s": 0.3, "quadrupole_splitting_mm_per_s": -0.39, "Vzz_1e21_V_per_m2": 4.75, "asymmetry": 0, "Vzz_axis": "along c", "contact_hyperfine_field_T": null}}}, "structure": {"cell": {"a": 5.102, "c": 13.771}, "sites": [["Ni", "3a", 0, 0, 0], ["Ni", "3a", 0, 0, 0.4993], ["Fe", "3a", 0, 0, 0.2044], ["Sn", "3a", 0, 0, 0.7025], ["O", "9b", 0.0062, 0.6979, 0.5968], ["O", "9b", 0.0112, 0.3042, 0.0975]], "relaxed_in": "r²SCAN+U (U = 2.4 eV on Ni and 2.5 eV on Fe)", "starting_structure": "a calculated one from the Alexandria database"}, "ground_state": {"method": "r²SCAN+U", "program": "dft", "energy_above_hull_meV_per_atom": 70, "magnetic_order": "ferrimagnetic"}, "notes_on_the_results": {"notes": ["At Sn the calculation gives a contact hyperfine field of +11.7 T, counted as positive along the crystal's net spin moment.", "By Löwdin's projections, Sn's valence shell holds 0.86 s and 1.50 p electrons, of which the p orbital along the axis of Vzz holds 0.50 electrons, and the two across it 0.50 each on average. These counts move charge from anions to cations, so they compare only between sites with like neighbours, and to about 0.03 electron. In our tests an imbalance of under 0.2 electron followed the gradient poorly. In a few test crystals an s electron was worth about +3.6 mm/s of shift, and a p electron −0.4.", "The remaining notes are on the crystal's structure and ground state.", "The electrons with a U may settle in several states, and this is the lowest that a search found in this cell.", "The crystal comes out as a metal with its U, which suits insulators: a U favours moments, and an order of charges or orbitals that would open a gap can be missed."]}, "run_times": {"this_property": ["r²SCAN single point (10 atoms, 98 k-points, spin-polarised): 25 s on 4 vCPUs (AMD EPYC).", "r²SCAN single point, 2 runs (10 atoms, 10×10×10 k-mesh, spin-polarised): 48 to 54 s each on 16 vCPUs (AMD EPYC).", "r²SCAN single point with electric field gradients, 2 runs (10 atoms, spin-polarised): 96 s (2,000 k-points) and 3.8 min (16×16×16 k-mesh) on 16 vCPUs.", "Together these used 1.9 vCPU-hours."]}}